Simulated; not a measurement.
{"formula": "NaAgZrTe3", "space_group": "P2_1/m", "property": "relaxed structure and formation energy", "method": {"name": "r²SCAN+rVV10", "program": "dft"}, "notes": ["A learned potential took the relaxation's first steps, and DFT finished it. No distortion of lower symmetry was looked for, except any that an order of spins or orbitals brings, so the crystal may be unstable against one.", "The values with spin–orbit coupling rest on a further run, with no atom moved. All the others leave it out.", "The hull is built from a list of measured and predicted phases of these elements, in the same method. Most of those were relaxed by a learned potential and then loosely by DFT, which in a few left the potential's cell as it was.", "In our tests the cohesive energies of 22 transition metals missed by 0.4 eV per atom on average, and a compound carries its elements' errors in proportion.", "A label such as Te1 counts that element's sites, in the structure's order.", "The formation energy is relative to bcc Na, fcc Ag, ω-Zr (lower in r²SCAN+rVV10 than its usual form) and trigonal Te.", "Its two gaps alone don't show whether spin–orbit coupling has inverted the bands.", "r²SCAN+rVV10 puts Cu's and Ag's filled d levels too high, so such a compound's gap is typically 0.6 to 1.1 eV too narrow, and can close.", "With spin–orbit coupling a gap in r²SCAN+rVV10 is usually too narrow, unless the bands are inverted, so it needn't be nearer the real one than the gap without."], "caution": "Some of these results are doubtful; see the notes after them.", "structure": {"cell": {"a": 8.224, "b": 4.146, "c": 10.254, "beta": 106.16}, "sites": [["Na", "2e", 0.2415, 0.25, 0.288], ["Ag", "2e", 0.08, 0.25, 0.5945], ["Zr", "2e", 0.6917, 0.25, 0.1762], ["Te", "2e", 0.0764, 0.25, 0.8614], ["Te", "2e", 0.5735, 0.25, 0.868], ["Te", "2e", 0.7126, 0.25, 0.4582]], "relaxed_in": "r²SCAN+rVV10", "before_relaxation": {"source": "a calculated one, made by putting other elements into a structure from the Materials Project or the Crystallography Open Database and relaxing it with the learned potential PET-OMat", "space_group": "P2_1/m", "cell": {"a": 8.432, "b": 4.171, "c": 10.386, "beta": 106.84}, "sites": [["Na", "2e", 0.2447, 0.25, 0.2858], ["Ag", "2e", 0.0794, 0.25, 0.5974], ["Zr", "2e", 0.6932, 0.25, 0.1765], ["Te", "2e", 0.0818, 0.25, 0.8634], ["Te", "2e", 0.5691, 0.25, 0.8698], ["Te", "2e", 0.7176, 0.25, 0.4565]]}}, "values": {"formation_energy_eV_per_atom": -0.863, "energy_above_hull_meV_per_atom": 0, "cohesive_energy_eV_per_atom": 3.83, "band_gap_eV": 0.21, "gap_is_direct": false, "least_direct_gap_eV": 0.29, "density_g_per_cm3": 5.98, "volume_Å3_per_atom": 27.98, "magnetic_order": "none", "formation_energy_with_spin_orbit_eV_per_atom": -0.856, "band_gap_with_spin_orbit_eV": 0.09, "least_direct_gap_with_spin_orbit_eV": 0.18, "dimensions_of_bonding": 3, "is_polar": false, "nearest_neighbours_Å": {"Ag–Te": 2.74, "Zr–Te": 2.85, "Na–Te": 3.24}, "neighbours": {"Na": "7 Te (6 at 3.24 to 3.35 and 1 at 3.78 Å) and 3 Ag (1 at 3.74 and 2 at 3.81 Å) [1 more Te at 4.20 Å]", "Ag": "4 Te (1 at 2.74, 2 at 2.83 and 1 at 2.96 Å), 2 Ag at 2.89 Å and 2 Zr at 3.30 Å [AgTe₄ tetrahedron, angles 94 to 120°]", "Zr": "6 Te at 2.85 to 3.04 Å and 2 Ag at 3.30 Å [ZrTe₆ octahedron, angles 80 to 106°]", "Te1": "1 Ag at 2.74 Å, 2 Zr at 2.91 Å and 2 Na at 3.35 Å", "Te2": "3 Zr (2 at 2.95 and 1 at 3.04 Å) and 2 Na at 3.24 Å", "Te3": "3 Ag (2 at 2.83 and 1 at 2.96 Å), 1 Zr at 2.85 Å and 3 Na (2 at 3.27 and 1 at 3.78 Å)"}, "lowest_mixture_of_other_formulas": [{"formula": "Na2ZrTe3", "space_group": "C2/m", "share_of_atoms": 0.5, "formation_energy_eV_per_atom": -1.127, "structure_is_by_analogy": true}, {"formula": "Ag2Te", "space_group": "P2_1/c", "share_of_atoms": 0.25, "formation_energy_eV_per_atom": -0.081, "structure_is_from": "the Materials Project"}, {"formula": "ZrTe2", "space_group": "P-3m1", "share_of_atoms": 0.25, "formation_energy_eV_per_atom": -1.057, "structure_is_from": "the Materials Project"}], "energy_above_that_mixture_meV_per_atom": -14}, "notes_on_the_results": {"notes": ["With a gap as narrow as this crystal's, r²SCAN+rVV10 can put the wrong valley lowest, as it does in Ge.", "Through its 7 Te, Na shares faces with 2 Na and 1 Zr, edges with 2 Na, 3 Ag and 1 Zr, and corners with 5 Ag and 8 Zr. Through its 4 Te, Ag shares edges with 3 Na, 2 Ag and 2 Zr, and corners with 5 Na, 2 Ag (Ag–Te–Ag 94°) and 1 Zr. Through its 6 Te, Zr shares a face with 1 Na, edges with 1 Na, 2 Ag and 4 Zr, and corners with 8 Na and 1 Ag.", "Another structure of this formula, one from OQMD in space group Pnma, lies 2 meV per atom below the crystal, which counts as a tie, and has nearly the same volume.", "No moments survive from a start with parallel spins.", "The band gap is indirect, from Γ to the zone-boundary point k = (0, 0, 0.5). The least direct gap lies at a point near k = (0.02, 0, −0.19). Here k is in the reciprocal axes of the conventional cell."], "on_the_method": {"known_error": "On compounds with a large volume per atom in our tests, it missed measured formation enthalpies by 0.06 eV per atom and volumes by 1.7% on average. Its competing phases and elements may have used any of our builds. Put on one zero, their energies agreed within 0.13 meV per atom in nine of ten, but about one magnetic run in fifty ended in another state."}}, "run_times": {"relaxation_and_ground_state": ["The learned potential PET-MAD, first guess at the structure, which DFT may not use (12 atoms): 15 s on 4 vCPUs (AMD EPYC).", "r²SCAN+rVV10 single point, 4 runs (12 atoms): from 7 s (36 k-points, light settings) to 28 s (30 k-points, spin-polarised) on 4 vCPUs, summing to 70 s.", "r²SCAN+rVV10 single point, 2 runs (12 atoms): 14 s (144 k-points) and 14 s (120 k-points) on 16 vCPUs (Intel Xeon).", "r²SCAN+rVV10 relaxation (12 atoms, 60 k-points, 7 steps): 23 s on 16 vCPUs (Intel Xeon).", "r²SCAN+rVV10 single point with band energies, 3 runs (12 atoms, 72 k-points): from 13 s (bands at 22 k-points) to 24 s (bands at 137 k-points) on 16 vCPUs (Intel Xeon), summing to 52 s.", "r²SCAN+rVV10+SOC single point with band energies, 2 runs (12 atoms, 36 k-points): 8 s (bands at 13 k-points) and 9 s (with a search for the band edges over many further k-points) on 16 vCPUs (AMD EPYC).", "Together these used 38 vCPU-minutes."]}}